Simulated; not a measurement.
{"formula": "Tl2MoO4", "space_group": "C2", "property": "large polarons", "method": {"name": "r²SCAN, by Fröhlich's model and Feynman's solution of it, from the band masses, the Born charges and the vibrations at Γ", "program": "dft", "known_error": "In our tests on six simple semiconductors and halides, the electrons' coupling lay within 20% of the value that follows from measurements in five (listed by Devreese, arXiv:cond-mat/0004497) and was half of it in CuCl (whose measured phonon we took from memory), and holes, edges of d or f bands and compounds of Pb, Bi or Po weren't tested."}, "notes": ["Spin–orbit coupling is left out. Where an edge is made of the levels of Tl, other than s levels, it can change that carrier's mass severalfold, and the other values change with the mass.", "Masses are in electron masses, at the polar phonons' energy from each band edge, and α is the Fröhlich coupling. The model leaves out short-range forces, which can trap a carrier whatever its α.", "Here k is in the reciprocal vectors of the cell that is given.", "The remaining notes are on the crystal's structure and ground state.", "In a wide-gap oxide of Ti, V, Nb, Ta, Mo or W, the gap in r²SCAN is typically 0 to 15% below the measured edge of absorption, by our tests.", "With spin–orbit coupling a gap in r²SCAN is usually too narrow, so it needn't be nearer the real one than the gap without."], "caution": "Some of these results are doubtful; see the notes after them.", "structure": {"cell": {"a": 10.454, "b": 6.498, "c": 8.046, "beta": 91.41}, "sites": [["Tl", "2a", 0, 0, 0], ["Tl", "2b", 0, 0.0422, 0.5], ["Tl", "4c", 0.164, 0.4974, 0.8183], ["Mo", "4c", 0.1609, 0.5194, 0.3075], ["O", "4c", 0.0506, 0.7259, 0.3024], ["O", "4c", 0.0841, 0.3151, 0.1973], ["O", "4c", 0.1981, 0.4369, 0.5125], ["O", "4c", 0.1973, 0.0928, 0.7943]], "relaxed_in": "r²SCAN", "starting_structure": "a calculated one from the Materials Project"}, "values": {"electron_frohlich_coupling": null, "electron_polaron_binding_meV": null, "electron_polaron_mass_m_e": null, "hole_frohlich_coupling": null, "hole_polaron_binding_meV": null, "hole_polaron_mass_m_e": null, "mean_longitudinal_polar_phonon_meV": null}, "ground_state": {"method": "r²SCAN", "program": "dft", "energy_above_hull_meV_per_atom": 0, "magnetic_order": "none"}, "notes_on_the_results": {"notes": ["A polar vibration is so soft that the coupling depends on small errors in the forces. The lowest polar one lies at 19 cm⁻¹, and its kinetic energy is 71% Tl and 22% O. Adding (2.5 meV)² to the square of each vibration's energy changes the coupling by more than our limit of 8%.", "ε∞ is 4.26 and ε₀ is 19.9, and 1/ε∞ − 1/ε₀, as a mean over directions, is 0.184. The longitudinal polar modes that screen most lie between 10 and 107 meV. One mean stands for them only roughly. Of all this, only ε∞ counts as a value.", "Electrons, at a point near k = (0.56, 0.02, 0.44): the conductivity mass is 2.4, and α uses ⟨√m⟩² = 3.0. Summed over the polar modes, α is 8.72, and with a mean phonon of 23 meV the length √(ħ/2mω) is 7.6 Å. The polaron is bound by 247 meV, and its mass is 470. With the band's anisotropy, the coupling is taken to add to the polaron's mass as α = 11.13 would in a round band. By direction and band, the masses run from about 1.2 to 11 or more, so one mass stands for them only roughly. The polaron's binding and mass are unsure, since so strongly coupled a carrier may well trap itself and hop, which a large polaron's model doesn't describe. None of these numbers for the electrons counts as a value, since they rest on that soft vibration.", "Holes, at Γ: the conductivity mass is 1.2, and α uses ⟨√m⟩² = 1.2. Summed over the polar modes, α is 5.60, and with a mean phonon of 22 meV the length √(ħ/2mω) is 11.8 Å. The polaron is bound by 139 meV, and its mass is 6.8. The polaron's binding and mass are unsure, since so strongly coupled a carrier may well trap itself and hop, which a large polaron's model doesn't describe. Another valley at the zone-boundary point k = (0.5, 0.5, −0.5), 0.09 eV further from the gap, is left out. None of these numbers for the holes counts as a value, since they rest on that soft vibration.", "The lowest vibration at Γ, at 19 cm⁻¹, is too near zero to tell whether the crystal would distort."]}, "run_times": {"this_property": ["r²SCAN DFPT Γ-point phonons, permittivity and Born charges with their ground state (14 atoms, 36 k-points, further k-points of its own for the field's response): 57 s on 16 vCPUs (Intel Xeon).", "r²SCAN DFPT Γ-point phonons with their ground state (14 atoms, 144 k-points): 89 s on 16 vCPUs (Intel Xeon).", "r²SCAN single point with band energies, 2 runs (14 atoms, 36 k-points): 15 s (bands at 105 k-points) and 23 s (bands at 393 k-points) on 16 vCPUs.", "r²SCAN single point with band energies, 4 runs (14 atoms, 36 k-points): from 7 s to 11 s (both of those: bands at 7 k-points) on 4 vCPUs (AMD EPYC), summing to 35 s.", "Together these used 51 vCPU-minutes."]}}